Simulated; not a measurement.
{"subject": "a clean grain boundary", "material": "Mo (bcc)", "boundary": "Σ41 (443)[1-10] symmetric tilt boundary", "method": "Plane-wave PAW DFT in our DFT code, at 0 K, without vibrations or spin–orbit coupling. The cell is a periodic bicrystal of 104 atoms, with two equivalent boundaries about 13 Å apart. r²SCAN relaxed its atoms (to 0.01 eV/Å, from a shaken start in place of the program's test for saddles) and its third vector, with the other two held at r²SCAN's bulk lattice. The boundary's energy is the bicrystal's excess over the perfect crystal, on the same k-points in the plane. The work of separation is the energy to part one boundary into two faces in the same repeat, so it has no plastic work and no larger reconstruction. The faces are as the cut leaves them, and may keep part of the boundary. r²SCAN relaxed the faces on a coarser mesh, and their energy is on the bicrystal's. The values in PBEsol and RPBE are single points on r²SCAN's structures, scaled evenly to each method's own bulk volume. The bicrystal's mesh has 56 k-points, a Gaussian smearing of 0.15 eV is extrapolated to none, and the smooth cutoff's middle is 450 eV in r²SCAN, 450 eV in PBEsol and 450 eV in RPBE. The search for lower electronic states was on for these energies.", "search": "Potentials only proposed the structures. 2,534 trials, many with annealing, varied the grains' slide and the boundary's number of atoms, in repeats of up to 2 coincidence cells. Most ran on the learned potential NEP89, and the learned potential PET-MAD ranked the best. The first two searches, which were independent, ended on the same energy. r²SCAN relaxed 6 candidates, and this is the lowest that ended soundly, or the simplest within 0.003 J/m² plus 0.7% of it. The cut is the weakest that the potential found among 94 flat and wavy ones, with the two weakest compared in r²SCAN.", "lab_check": "This sort missed its lab check, of clean boundaries in metals. The median of three of our higher-energy boundaries stood for a polycrystal. The energies were measured hot, and ours are at 0 K. Works of separation are unchecked.", "our_tests": "These are of samples from all our crystals. Of 62 boundaries searched again, about three times as long and from other seeds, 4 fell by 3 to 5% in energy and no other by over 1%. In 30, grains 1.7 times as thick changed the energy by 1.3% on average (at most 6.5%), and the excess volume by 0.03 Å (10% of its mean). Relaxing 13 again, with no symmetry and the program's own tolerances and test for saddles, left 12 within 0.5%, while one grain of the other transformed. On six, VASP's r²SCAN was within 3% of our DFT code's in the work of separation, and in the energy within 4%, or 0.003 J/m² for a twin of 0.02.", "geometry": {"relation": "The upper grain is the lower one turned by 180° about the boundary's normal.", "disorientation_deg": 55.9, "lower_grain's_directions": {"x": "[1-10]", "y": "[33-8]"}, "r²SCAN_lattice_constants_A": [3.151, 3.151, 3.151], "in_series": ["symmetric tilt about [1-10], at 124.1° (the tilt angle, which is 0° on (001))"]}, "boundary_energy_J_m2": {"r²SCAN": 2.132, "PBEsol": 2.064, "RPBE": 1.892}, "work_of_separation_J_m2": {"r²SCAN": 4.38, "PBEsol": 4.71, "RPBE": 3.79}, "agreement": "The methods agree on the sign of the boundary's energy, and span 11% of r²SCAN's value. The methods agree on the sign of the work of separation, and span 21% of r²SCAN's value.", "r²SCAN_form": {"about": "A bond joins atoms within 3.8 Å. An atom is disturbed if its nearest shells, of twelve or more atoms, lie, as a root mean square, over a tenth of the shortest bond from their places in either grain. A hole's radius is the distance from its middle to the nearest nucleus. Counts are for one boundary.", "excess_volume_A3_per_A2": 0.25, "repeat_in_coincidence_cells": 1, "repeat's_area_A2": 63.6, "the_boundary's_plane_is": "no mirror or glide plane", "disturbed_atoms_per_nm2": 29.9, "net_bonds_missing_per_nm2": 11.0, "bonds_cut_in_separation_per_nm2": 58.2, "shortest_distances_A": {"bicrystal": {"Mo–Mo": 2.38}, "bulk": {"Mo–Mo": 2.73}}, "roomiest_hole's_radius_A": {"bicrystal": 2.14, "bulk": 1.76}}, "r²SCAN_sites": {"about": "The 12 most disturbed of the boundary's unlike sites, and then the bulk's.", "columns": ["element", "height_over_the_boundary_A", "in_each_repeat", "bonds", "shortest_bond_A", "mean_bond_A", "voronoi_volume_A3", "bader_charge_e"], "rows": [["Mo", 0.17, 1, 12, 2.63, 2.88, 16.5, -0.12], ["Mo", 0.02, 1, 12, 2.38, 2.85, 15.0, -0.21], ["Mo", 0.24, 1, 12, 2.52, 2.83, 15.6, -0.11], ["Mo", -1.14, 1, 14, 2.64, 3.0, 17.9, 0.12], ["Mo", 1.51, 1, 12, 2.56, 2.86, 16.2, -0.11], ["Mo", -2.3, 1, 13, 2.38, 2.91, 15.1, -0.15], ["Mo", 0.82, 1, 13, 2.63, 2.96, 17.2, 0.01], ["Mo", -1.04, 1, 12, 2.48, 2.83, 15.6, -0.1], ["Mo", -2.45, 1, 12, 2.64, 2.85, 15.8, -0.11], ["Mo", 1.43, 1, 12, 2.48, 2.81, 15.0, -0.12], ["Mo", -0.09, 1, 16, 2.65, 3.13, 18.0, 0.08], ["Mo", 0.4, 1, 16, 2.7, 3.07, 17.5, 0.14], ["Mo", "bulk", null, 14, 2.73, 2.91, 15.6, 0.0]]}, "r²SCAN_other_forms": [{"repeat_in_coincidence_cells": 1, "boundary_energy_J_m2": 2.129, "excess_volume_A3_per_A2": 0.26}, {"repeat_in_coincidence_cells": 2, "boundary_energy_J_m2": 2.177, "excess_volume_A3_per_A2": 0.26}], "r²SCAN_structure": {"about": "The relaxed bicrystal, in Cartesian Å. One boundary lies at z = 13.05, and the other at about 0.", "cell": [[4.456, 0.0, 0.0], [2.228, 14.266, 0.0], [0.0, 0.0, 26.092]], "atoms": ["Mo 5.57 13.27 0.02", "Mo 1.11 2.75 0.17", "Mo 5.57 8.00 0.24", "Mo 3.34 11.80 0.40", "Mo 3.34 1.52 0.82", "Mo 5.57 10.54 1.43", "Mo 1.11 5.32 1.51", "Mo 1.11 0.10 1.71", "Mo 3.34 9.08 1.90", "Mo 3.34 3.97 2.01", "Mo 5.57 12.98 2.50", "Mo 5.57 7.74 2.75", "Mo 1.11 2.53 2.83", "Mo 3.34 11.58 3.23", "Mo 3.34 6.35 3.38", "Mo 3.34 1.18 3.60", "Mo 5.57 10.19 3.97", "Mo 1.11 4.95 4.10", "Mo 3.34 14.02 4.39", "Mo 3.34 8.79 4.67", "Mo 3.34 3.57 4.80", "Mo 5.57 12.64 5.17", "Mo 5.57 7.41 5.39", "Mo 1.11 2.18 5.56", "Mo 3.34 11.23 5.92", "Mo 3.34 6.01 6.09", "Mo 3.34 0.79 6.33", "Mo 5.57 9.85 6.66", "Mo 1.11 4.62 6.79", "Mo 3.34 13.65 7.12", "Mo 3.34 8.46 7.38", "Mo 3.34 3.23 7.52", "Mo 5.57 12.28 7.88", "Mo 1.11 7.07 8.08", "Mo 1.11 1.82 8.23", "Mo 3.34 10.88 8.65", "Mo 3.34 5.67 8.80", "Mo 3.34 0.42 9.05", "Mo 5.57 9.50 9.37", "Mo 1.11 4.29 9.45", "Mo 3.34 13.29 9.88", "Mo 3.34 8.09 10.10", "Mo 3.34 2.88 10.19", "Mo 5.57 11.90 10.60", "Mo 1.11 1.53 10.75", "Mo 1.11 6.71 10.76", "Mo 3.34 10.55 11.47", "Mo 3.34 5.26 11.50", "Mo 5.57 14.19 11.91", "Mo 5.57 9.07 12.00", "Mo 1.11 3.87 12.00", "Mo 3.34 7.67 12.95", "Mo 1.11 1.00 13.07", "Mo 5.57 11.51 13.21", "Mo 1.11 6.27 13.29", "Mo 3.34 2.47 13.44", "Mo 3.34 12.75 13.87", "Mo 1.11 3.72 14.48", "Mo 5.57 8.94 14.56", "Mo 5.57 14.17 14.75", "Mo 3.34 5.18 14.95", "Mo 3.34 10.30 15.06", "Mo 1.11 1.29 15.55", "Mo 1.11 6.53 15.80", "Mo 5.57 11.73 15.88", "Mo 3.34 2.69 16.27", "Mo 3.34 7.92 16.43", "Mo 3.34 13.09 16.65", "Mo 1.11 4.08 17.02", "Mo 5.57 9.31 17.14", "Mo 3.34 0.24 17.43", "Mo 3.34 5.47 17.72", "Mo 3.34 10.69 17.85", "Mo 1.11 1.62 18.22", "Mo 1.11 6.86 18.44", "Mo 5.57 12.09 18.61", "Mo 3.34 3.03 18.96", "Mo 3.34 8.26 19.14", "Mo 3.34 13.47 19.38", "Mo 1.11 4.42 19.70", "Mo 5.57 9.64 19.84", "Mo 3.34 0.62 20.16", "Mo 3.34 5.81 20.43", "Mo 3.34 11.04 20.57", "Mo 1.11 1.99 20.93", "Mo 5.57 7.20 21.13", "Mo 5.57 12.44 21.27", "Mo 3.34 3.38 21.70", "Mo 3.34 8.60 21.84", "Mo 3.34 13.85 22.10", "Mo 1.11 4.76 22.42", "Mo 5.57 9.98 22.50", "Mo 3.34 0.98 22.93", "Mo 3.34 6.18 23.14", "Mo 3.34 11.39 23.24", "Mo 1.11 2.37 23.65", "Mo 5.57 12.74 23.79", "Mo 5.57 7.56 23.81", "Mo 3.34 3.72 24.51", "Mo 3.34 9.01 24.55", "Mo 1.11 0.07 24.95", "Mo 1.11 5.19 25.04", "Mo 5.57 10.40 25.05", "Mo 3.34 6.60 26.00"]}, "run_times": ["search for the boundary's low forms, on the learned potential NEP89 (in LAMMPS) and the learned potential PET-MAD, 4 runs: 501 to 1,198 s each on 16 vCPUs (AMD EPYC, Intel Xeon).", "r²SCAN relaxation of the bulk, in our DFT code (1 atoms): 12 s on 16 vCPUs (AMD EPYC).", "r²SCAN relaxation of one form of the boundary, with single points of it and of the perfect crystal, in our DFT code, 3 runs (98 to 104 atoms): 696 to 790 s each on 16 vCPUs (AMD EPYC, Intel Xeon).", "r²SCAN relaxation of one form of the boundary, with single points of it and of the perfect crystal, in our DFT code, 3 runs (200 to 206 atoms): 549 to 1,412 s each on 32 vCPUs (AMD EPYC).", "r²SCAN single points of the bicrystal and the perfect crystal, in our DFT code, 2 runs (104 to 206 atoms): 1,032 to 2,134 s each on 32 vCPUs (AMD EPYC).", "search for the weakest cut, on the learned potential PET-MAD (104 atoms): 109 s on 16 vCPUs (AMD EPYC).", "r²SCAN relaxation and single point of the cleaved cell, in our DFT code, 2 runs (104 atoms): 1,447 to 2,491 s each on 32 vCPUs (AMD EPYC, Intel Xeon).", "PBEsol relaxation of the bulk, in our DFT code (1 atoms): 13 s on 16 vCPUs (AMD EPYC).", "PBEsol single points of the bicrystal and the perfect crystal, in our DFT code (104 atoms): 1,049 s on 16 vCPUs (AMD EPYC).", "PBEsol single point of the cleaved cell, in our DFT code (104 atoms): 589 s on 32 vCPUs (AMD EPYC).", "RPBE relaxation of the bulk, in our DFT code (1 atoms): 13 s on 16 vCPUs (AMD EPYC).", "RPBE single points of the bicrystal and the perfect crystal, in our DFT code (104 atoms): 968 s on 16 vCPUs (AMD EPYC).", "RPBE single point of the cleaved cell, in our DFT code (104 atoms): 624 s on 32 vCPUs (AMD EPYC).", "r²SCAN single points of the bicrystal and the perfect crystal, in our DFT code (98 atoms): 2,243 s on 16 vCPUs (Intel Xeon)."]}